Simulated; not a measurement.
{"formula": "Mn(SO4)2·2H2O", "space_group": "P-1", "property": "magnetic ground state among collinear orders", "method": {"name": "r²SCAN+U+rVV10 (U = 1.7 eV on Mn)", "program": "dft", "known_error": "On oxides and halides with a U in our tests, it told rightly whether a magnet has a net moment or is an antiferromagnet in 158 of 184, missed measured ordered moments by 0.3 μB on average, and gave an order to 10 of 11 that really have none. Its competing phases and elements may have used any of our builds. Put on one zero, their energies agreed within 0.13 meV per atom in nine of ten, but about one magnetic run in fifty ended in another state."}, "notes": ["The moments are spins alone, and a site's is that within a sphere whose radius is about 0.4 of its atom's shortest bond.", "In our tests on oxides, the gap in r²SCAN with a U missed measured ones by 0.5 eV on average, and was about as often too wide as too narrow."], "caution": "Some of these results are doubtful; see the notes after them.", "values": {"magnetic_order": "ferromagnetic", "kind_of_order_is_decided_in_this_method": false, "net_moment_μB_per_formula_unit": 3.0, "magnetisation_T": 0.21, "site_moments_μB": {"Mn": 2.61}, "list_of_orders": [{"order": "spins opposed in none of the Mn–Mn pairs at 4.84 Å, none at 4.86 Å, all at 5.37 Å and none at 6.97 Å", "energy_meV_per_magnetic_atom": -0.2}, {"order": "spins opposed in none of the Mn–Mn pairs at 4.84 Å, none at 4.86 Å, all at 5.37 Å and all at 6.97 Å", "energy_meV_per_magnetic_atom": -0.1}, {"order": "parallel spins", "energy_meV_per_magnetic_atom": 0}, {"order": "spins opposed in none of the Mn–Mn pairs at 4.84 Å, none at 4.86 Å, none at 5.37 Å and all at 6.97 Å", "energy_meV_per_magnetic_atom": 0.2}, {"order": "spins opposed in all of the Mn–Mn pairs at 4.84 Å, none at 4.86 Å, all at 5.37 Å and none at 6.97 Å", "energy_meV_per_magnetic_atom": 1.3}]}, "structure": {"cell": {"a": 5.369, "b": 7.218, "c": 9.688, "alpha": 68.57, "beta": 83.7, "gamma": 71.63}, "sites": [["Mn", "2i", 0.0171, 0.488, 0.2526], ["H", "2i", 0.2465, 0.1697, 0.9153], ["H", "2i", 0.2898, 0.1811, 0.7451], ["H", "2i", 0.2805, 0.1008, 0.3641], ["H", "2i", 0.4231, 0.2249, 0.2249], ["S", "2i", 0.1295, 0.7441, 0.4172], ["S", "2i", 0.1496, 0.7396, 0.9242], ["O", "2i", 0.1075, 0.1127, 0.0808], ["O", "2i", 0.1385, 0.1234, 0.609], ["O", "2i", 0.1566, 0.5665, 0.5668], ["O", "2i", 0.1835, 0.6495, 0.8022], ["O", "2i", 0.1823, 0.5507, 0.0669], ["O", "2i", 0.2117, 0.6291, 0.3076], ["O", "2i", 0.2714, 0.2602, 0.8118], ["O", "2i", 0.3253, 0.8456, 0.4102], ["O", "2i", 0.3081, 0.2396, 0.3108], ["O", "2i", 0.3694, 0.8212, 0.909]], "relaxed_in": "r²SCAN+U+rVV10 (U = 1.7 eV on Mn)", "starting_structure": "a calculated one from the Alexandria database"}, "ground_state": {"method": "r²SCAN+U+rVV10", "program": "dft", "energy_above_hull_meV_per_atom": 16}, "notes_on_the_results": {"notes": ["By their coarse meshes of k-points, the list's energies can be several meV off.", "The magnetic order is undecided, since the lowest states are too close to rank with confidence. One of them has opposed spins and no net moment, and the values are for another.", "No state is clearly lower than this one, of those found from 23 collinear starts. The list's distances and energies, per Mn, are from rougher runs with fewer k-points, on the structure relaxed from parallel spins. With the full k-points, and relaxed only where that promised a gain, the best other state lies 0.2 meV per Mn lower. That is so slight that parallel spins are shown by convention. In the rougher runs, an opposed order at +1.0 meV per Mn has a gap in r²SCAN+U+rVV10 that is 0.13 eV wider than parallel spins'. The list leaves out further states, from +0.6 up."]}}